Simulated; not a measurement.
{"formula": "ZrTi2ZnC", "space_group": "P4/mmm", "property": "plasma frequency and Fermi velocity", "method": {"name": "r²SCAN", "program": "The DFT code and BoltzTraP2 26.3.1", "known_error": "In our tests on 28 metals, its plasma frequencies missed the measured ones by 13% in the median and were mostly too high, most of all in the magnets Fe and FeSn, at 1.7 and 2.6 times the measured."}, "notes": ["BoltzTraP2 interpolated the bands from 4096 irreducible k-points. The sums over the Fermi surface are at 300 K, without spin–orbit coupling, averaged over magnetic domains. The plasma frequency is Drude's, unscreened. All electrons are taken to have one mean free path λ, which isn't calculated. Correlations that make electrons heavier are left out.", "These are the figures of the magnetic order that is given, and can change much with that order."], "caution": "The crystal's structure or ground state is in some doubt; see the notes after the results.", "values": {"plasma_frequency_eV": 2.14, "rms_fermi_velocity_1e5_m_per_s": 2.42, "resistivity_times_mean_free_path_1e-16_ohm_m2": 28.5, "lowest_plasma_frequency_eV": 2.02, "highest_plasma_frequency_eV": 2.37, "resistivity_times_mean_free_path_along_best_axis_1e-16_ohm_m2": 25.1, "resistivity_times_mean_free_path_along_worst_axis_1e-16_ohm_m2": 30.5}, "structure": {"cell": {"a": 4.182, "c": 4.476}, "sites": [["Zr", "1a", 0, 0, 0], ["Ti", "2e", 0, 0.5, 0.5], ["Zn", "1c", 0.5, 0.5, 0], ["C", "1b", 0, 0, 0.5]], "relaxed_in": "r²SCAN", "starting_structure": "a calculated one from the Alexandria database"}, "ground_state": {"method": "r²SCAN", "program": "dft", "energy_above_hull_meV_per_atom": 55, "magnetic_order": "antiferromagnetic", "kind_of_order_is_decided_in_this_method": false}, "notes_on_the_results": {"notes": ["The plasma frequency is 2.02 eV in the ab plane and 2.37 along c, with a root mean square of 2.14. On their own k-mesh, these sums have 0.47 states per eV and atom at the Fermi level.", "The resistivity times λ is 30.5 × 10⁻¹⁶ Ω m² in the ab plane and 25.1 along c, with a harmonic mean of 28.5.", "The remaining notes are on the crystal's structure and ground state.", "The magnetic order is undecided, since the lowest states are too close to rank with confidence. Only some starts reach its moments, and DFT often gives such a metal moments that the real one lacks, so this one's may not be real."]}, "run_times": {"this_property": ["r²SCAN single point with band energies, 13 runs (10 atoms, 576 k-points, spin-polarised): from 18 s (bands at 84 k-points) to 49 s (bands at 1,024 k-points) on 16 vCPUs (AMD EPYC), summing to 7.1 min.", "BoltzTraP2, band interpolation and Boltzmann transport, 4 runs (10 atoms): from 5 s (8 bands, 84 irreducible k-points) to 15 s (10 bands, 1,462 irreducible k-points) on 4 vCPUs (AMD EPYC), summing to 30 s.", "BoltzTraP2, band interpolation and Boltzmann transport (10 atoms, 10 bands, 4,096 irreducible k-points): 67 s on 32 vCPUs (AMD EPYC).", "Together these used 2.5 vCPU-hours."]}}